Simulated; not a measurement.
{"material": "Si₀.₉₃₇₅Ge₀.₀₆₂₅/Ge on Ge(001)", "family": "junctions of silicon, germanium and tin", "design": {"substrate": "Ge", "face": "001", "first": "Si0.9375Ge0.0625", "second": "Ge"}, "junction": "Si₀.₉₃₇₅Ge₀.₀₆₂₅/Ge on Ge(001)", "substrate": "Ge", "face": "001", "method": "VASP. Each layer is strained to the substrate's lattice and relaxed in r²SCAN+rVV10. Its band edges are HSE06's, plus the shift that spin–orbit coupling gives the valence edge in r²SCAN. A superlattice of the two, relaxed in r²SCAN, lines them up. An alloy's conduction edge is the centre of its lowest unfolded valley. Its valence edge comes from the centre of its cell's three top levels, split again by the standard three-band formula, with its parents' calculated splitting under this strain and the cell's own strength of spin–orbit coupling.", "check_against_measurements": {"summary": "Against 19 measured junctions on (001), the barrier for holes missed by 0.10 eV on average, which passed narrowly. Most were measured by only one laboratory each, 17 have pure silicon as one side, and only three differ in tin, by up to 10%. The four barriers for electrons all join silicon to alloys with at most 35% germanium, so those in germanium-rich or tin alloys are unchecked, as are junctions of germanium with its tin alloys, the (110) face and the gaps.", "properties": {"barrier for holes": {"bar": "met", "least_change_taken_as_resolved": "0.2 eV"}, "barrier for electrons": {"bar": "missed, with only four measured junctions against the six needed, though those were 0.05 eV off on average", "least_change_taken_as_resolved": "0.2 eV"}}}, "limits": "The atoms are at rest and the interfaces abrupt. Each layer is taken as coherent and uniform, whether or not it could be grown so. This method's gaps are mostly too small, by up to about 0.3 eV in cubic III–V compounds, 0.5 in cubic II–VI ones and 0.9 in ZnO, so it can close a narrow gap that is really open. Against the centre of the top levels in cells of 256 atoms, in r²SCAN without spin–orbit coupling, an alloy's valence edge was mostly within 0.04 eV, but up to 0.12 too low in alloys of very unlike anions, whose highest, partly localised level lay up to 0.18 above it. The small cell also mixes the valleys, so the conduction edge can lie 0.3 eV above the cell's lowest level, and is then uncertain by about 0.1.", "definition": "A barrier is the step in energy that a carrier meets in passing from the first layer into the second, as the mean of the superlattice's two interfaces. For electrons it is the second layer's conduction edge less the first's, and for holes the first layer's valence edge less the second's.", "barriers_eV": {"HSE06": {"electrons": 0.726, "holes": -0.384}, "HSE06 with spin–orbit coupling": {"electrons": 0.726, "holes": -0.478}}, "alignment_as_calculated": "of type III (a broken gap), with electrons in the first layer and holes in the second, whose edges overlap by 0.01 eV (within the method's error of touching)", "first_layer": {"material": "Si0.9375Ge0.0625", "cell": "one special quasirandom structure of 32 atoms", "unstrained_a_by_Vegards_law_A": 5.445, "mean_strain_in_plane_percent": 3.76, "strain_along_growth_axis_percent": -2.94, "mean_tensile_stress_in_plane_GPa": 6.2, "mean_bond_lengths_A": {"Si–Ge": 2.425, "Si–Si": 2.391}, "band_gap_eV": {"HSE06": 0.47, "HSE06 with spin–orbit coupling": 0.468}, "HSE06_valleys_above_conduction_edge_eV": {"Δ": [0.62, 0.61, 0.0], "X": [0.72, 0.72, 0.19], "L": [1.04, 1.04, 1.04, 1.04], "Γ": [2.32]}, "splitting_of_top_two_valence_bands_from_its_parents_under_this_strain_eV": 0.454, "small_cells_own_highest_level_above_the_valence_edge_eV": -0.012, "structure_before_relaxing": {"cell_A": [[7.99, 0.0, 0.0], [0.0, 7.99, 0.0], [0.0, 0.0, 10.518]], "symbols": ["Si", "Si", "Si", "Si", "Si", "Si", "Si", "Si", "Si", "Si", "Si", "Si", "Si", "Si", "Si", "Si", "Si", "Si", "Si", "Si", "Si", "Ge", "Si", "Si", "Si", "Si", "Si", "Si", "Si", "Si", "Si", "Ge"], "positions_A": [[0.0, 0.0, 0.657], [1.998, 0.0, 1.972], [1.998, 1.998, 3.287], [0.0, 1.998, 4.602], [0.0, 0.0, 5.916], [1.998, 0.0, 7.231], [1.998, 1.998, 8.546], [0.0, 1.998, 9.861], [0.0, 3.995, 0.657], [1.998, 3.995, 1.972], [1.998, 5.993, 3.287], [0.0, 5.993, 4.602], [0.0, 3.995, 5.916], [1.998, 3.995, 7.231], [1.998, 5.993, 8.546], [0.0, 5.993, 9.861], [3.995, 0.0, 0.657], [5.993, 0.0, 1.972], [5.993, 1.998, 3.287], [3.995, 1.998, 4.602], [3.995, 0.0, 5.916], [5.993, 0.0, 7.231], [5.993, 1.998, 8.546], [3.995, 1.998, 9.861], [3.995, 3.995, 0.657], [5.993, 3.995, 1.972], [5.993, 5.993, 3.287], [3.995, 5.993, 4.602], [3.995, 3.995, 5.916], [5.993, 3.995, 7.231], [5.993, 5.993, 8.546], [3.995, 5.993, 9.861]]}, "structure_after_relaxing": {"cell_A": [[7.99, 0.0, 0.0], [0.0, 7.99, 0.0], [0.0, 0.0, 10.57]], "symbols": ["Si", "Si", "Si", "Si", "Si", "Si", "Si", "Si", "Si", "Si", "Si", "Si", "Si", "Si", "Si", "Si", "Si", "Si", "Si", "Si", "Si", "Ge", "Si", "Si", "Si", "Si", "Si", "Si", "Si", "Si", "Si", "Ge"], "positions_A": [[-0.0, 0.001, 0.66], [1.994, 0.004, 1.986], [1.994, 2.001, 3.303], [0.004, 2.001, 4.619], [0.025, 0.003, 5.92], [1.993, 0.003, 7.26], [1.997, 1.998, 8.588], [0.003, 2.002, 9.914], [0.003, 3.994, 0.666], [1.995, 3.991, 1.987], [1.998, 5.989, 3.297], [0.004, 5.99, 4.618], [0.001, 3.992, 5.94], [1.993, 3.992, 7.261], [1.972, 5.992, 8.567], [0.003, 5.988, 9.913], [3.995, 0.025, 0.68], [5.996, 0.004, 1.987], [5.996, 1.997, 3.309], [3.991, 2.001, 4.62], [3.97, -0.0, 5.926], [5.997, 0.004, 7.262], [5.993, 2.023, 8.609], [3.992, 2.002, 9.915], [3.992, 3.97, 0.686], [5.996, 3.991, 1.988], [5.992, 5.993, 3.303], [3.991, 5.99, 4.619], [3.994, 3.996, 5.946], [5.997, 3.992, 7.263], [6.018, 5.968, 8.588], [3.992, 5.988, 9.914]]}}, "second_layer": {"material": "Ge", "cell": "four atoms", "unstrained_a_by_Vegards_law_A": 5.65, "mean_strain_in_plane_percent": 0.0, "strain_along_growth_axis_percent": 0.0, "mean_tensile_stress_in_plane_GPa": -0.0, "mean_bond_lengths_A": {"Ge–Ge": 2.447}, "band_gap_eV": {"HSE06": 0.812, "HSE06 with spin–orbit coupling": 0.716}, "HSE06_valleys_above_conduction_edge_eV": {"L": [-0.0, -0.0, 0.0, 0.0], "Γ": [0.09], "Δ": [0.24, 0.24, 0.24], "X": [0.44, 0.44, 0.44]}, "r2SCAN_splitting_of_top_two_valence_bands_eV": 0.0, "structure_before_relaxing": {"cell_A": [[3.995, 0.0, 0.0], [0.0, 3.995, 0.0], [0.0, 0.0, 5.65]], "symbols": ["Ge", "Ge", "Ge", "Ge"], "positions_A": [[0.0, 0.0, 0.706], [1.998, 0.0, 2.119], [1.998, 1.998, 3.531], [0.0, 1.998, 4.944]]}, "structure_after_relaxing": {"cell_A": [[3.995, 0.0, 0.0], [0.0, 3.995, 0.0], [0.0, 0.0, 5.65]], "symbols": ["Ge", "Ge", "Ge", "Ge"], "positions_A": [[0.0, 0.0, 0.706], [1.998, 0.0, 2.119], [1.998, 1.998, 3.531], [0.0, 1.998, 4.944]]}}, "superlattice_before_relaxing": {"cell_A": [[7.99, 0.0, 0.0], [0.0, 7.99, 0.0], [0.0, 0.0, 32.804]], "symbols": ["Si", "Si", "Si", "Si", "Si", "Si", "Si", "Si", "Si", "Si", "Si", "Si", "Si", "Si", "Si", "Si", "Si", "Si", "Si", "Si", "Si", "Ge", "Si", "Si", "Si", "Si", "Si", "Si", "Si", "Si", "Si", "Ge", "Si", "Si", "Si", "Si", "Si", "Si", "Si", "Si", "Si", "Si", "Si", "Si", "Si", "Si", "Si", "Si", "Ge", "Ge", "Ge", "Ge", "Ge", "Ge", "Ge", "Ge", "Ge", "Ge", "Ge", "Ge", "Ge", "Ge", "Ge", "Ge", "Ge", "Ge", "Ge", "Ge", "Ge", "Ge", "Ge", "Ge", "Ge", "Ge", "Ge", "Ge", "Ge", "Ge", "Ge", "Ge", "Ge", "Ge", "Ge", "Ge", "Ge", "Ge", "Ge", "Ge", "Ge", "Ge", "Ge", "Ge", "Ge", "Ge", "Ge", "Ge"], "positions_A": [[7.99, 0.001, 0.66], [1.994, 0.004, 1.986], [1.994, 2.001, 3.303], [0.004, 2.001, 4.619], [0.025, 0.003, 5.92], [1.993, 0.003, 7.26], [1.997, 1.998, 8.588], [0.003, 2.002, 9.914], [0.003, 3.994, 0.666], [1.995, 3.991, 1.987], [1.998, 5.989, 3.297], [0.004, 5.99, 4.618], [0.001, 3.992, 5.94], [1.993, 3.992, 7.261], [1.972, 5.992, 8.567], [0.003, 5.988, 9.913], [3.995, 0.025, 0.68], [5.996, 0.004, 1.987], [5.996, 1.997, 3.309], [3.991, 2.001, 4.62], [3.97, 7.99, 5.926], [5.997, 0.004, 7.262], [5.993, 2.023, 8.609], [3.992, 2.002, 9.915], [3.992, 3.97, 0.686], [5.996, 3.991, 1.988], [5.992, 5.993, 3.303], [3.991, 5.99, 4.619], [3.994, 3.996, 5.946], [5.997, 3.992, 7.263], [6.018, 5.968, 8.588], [3.992, 5.988, 9.914], [7.99, 0.001, 11.229], [1.994, 0.004, 12.555], [1.994, 2.001, 13.873], [0.004, 2.001, 15.189], [0.003, 3.994, 11.235], [1.995, 3.991, 12.556], [1.998, 5.989, 13.866], [0.004, 5.99, 15.188], [3.995, 0.025, 11.25], [5.996, 0.004, 12.556], [5.996, 1.997, 13.879], [3.991, 2.001, 15.19], [3.992, 3.97, 11.256], [5.996, 3.991, 12.558], [5.992, 5.993, 13.873], [3.991, 5.99, 15.189], [7.99, 7.99, 16.561], [1.998, 7.99, 17.973], [1.998, 1.998, 19.386], [7.99, 1.998, 20.798], [7.99, 7.99, 22.211], [1.998, 7.99, 23.623], [1.998, 1.998, 25.036], [7.99, 1.998, 26.448], [7.99, 7.99, 27.861], [1.998, 7.99, 29.273], [1.998, 1.998, 30.686], [7.99, 1.998, 32.098], [7.99, 3.995, 16.561], [1.998, 3.995, 17.973], [1.998, 5.993, 19.386], [7.99, 5.993, 20.798], [7.99, 3.995, 22.211], [1.998, 3.995, 23.623], [1.998, 5.993, 25.036], [7.99, 5.993, 26.448], [7.99, 3.995, 27.861], [1.998, 3.995, 29.273], [1.998, 5.993, 30.686], [7.99, 5.993, 32.098], [3.995, 7.99, 16.561], [5.993, 7.99, 17.973], [5.993, 1.998, 19.386], [3.995, 1.998, 20.798], [3.995, 7.99, 22.211], [5.993, 7.99, 23.623], [5.993, 1.998, 25.036], [3.995, 1.998, 26.448], [3.995, 7.99, 27.861], [5.993, 7.99, 29.273], [5.993, 1.998, 30.686], [3.995, 1.998, 32.098], [3.995, 3.995, 16.561], [5.993, 3.995, 17.973], [5.993, 5.993, 19.386], [3.995, 5.993, 20.798], [3.995, 3.995, 22.211], [5.993, 3.995, 23.623], [5.993, 5.993, 25.036], [3.995, 5.993, 26.448], [3.995, 3.995, 27.861], [5.993, 3.995, 29.273], [5.993, 5.993, 30.686], [3.995, 5.993, 32.098]]}, "superlattice_after_relaxing": {"cell_A": [[7.99, 0.0, 0.0], [0.0, 7.99, 0.0], [0.0, 0.0, 32.804]], "symbols": ["Si", "Si", "Si", "Si", "Si", "Si", "Si", "Si", "Si", "Si", "Si", "Si", "Si", "Si", "Si", "Si", "Si", "Si", "Si", "Si", "Si", "Ge", "Si", "Si", "Si", "Si", "Si", "Si", "Si", "Si", "Si", "Ge", "Si", "Si", "Si", "Si", "Si", "Si", "Si", "Si", "Si", "Si", "Si", "Si", "Si", "Si", "Si", "Si", "Ge", "Ge", "Ge", "Ge", "Ge", "Ge", "Ge", "Ge", "Ge", "Ge", "Ge", "Ge", "Ge", "Ge", "Ge", "Ge", "Ge", "Ge", "Ge", "Ge", "Ge", "Ge", "Ge", "Ge", "Ge", "Ge", "Ge", "Ge", "Ge", "Ge", "Ge", "Ge", "Ge", "Ge", "Ge", "Ge", "Ge", "Ge", "Ge", "Ge", "Ge", "Ge", "Ge", "Ge", "Ge", "Ge", "Ge", "Ge"], "positions_A": [[7.99, -0.0, 0.68], [1.999, 0.0, 1.987], [1.998, 2.003, 3.297], [0.005, 2.001, 4.613], [0.026, 0.005, 5.917], [1.993, 0.003, 7.259], [1.997, 1.999, 8.587], [0.004, 2.002, 9.913], [-0.002, 3.995, 0.677], [1.999, 3.995, 1.978], [1.999, 5.987, 3.298], [0.005, 5.989, 4.618], [0.001, 3.99, 5.938], [1.993, 3.992, 7.26], [1.972, 5.992, 8.566], [0.004, 5.988, 9.912], [3.996, 0.002, 0.679], [5.991, 0.0, 1.99], [5.993, 1.997, 3.306], [3.991, 2.001, 4.62], [3.97, 7.99, 5.925], [5.997, 0.004, 7.261], [5.994, 2.023, 8.608], [3.991, 2.002, 9.915], [3.997, 3.993, 0.676], [5.991, 3.995, 1.989], [5.992, 5.993, 3.307], [3.991, 5.989, 4.621], [3.994, 3.995, 5.947], [5.997, 3.992, 7.262], [6.018, 5.967, 8.588], [3.991, 5.988, 9.914], [7.99, 0.001, 11.227], [1.994, 0.005, 12.553], [1.992, 1.996, 13.878], [-0.001, 1.997, 15.187], [0.005, 3.994, 11.236], [1.994, 3.99, 12.563], [1.998, 5.995, 13.868], [-0.001, 5.993, 15.176], [3.995, 0.026, 11.248], [5.997, 0.005, 12.552], [5.998, 1.997, 13.874], [3.996, 1.997, 15.177], [3.99, 3.969, 11.258], [5.997, 3.99, 12.554], [5.993, 5.993, 13.864], [3.996, 5.993, 15.175], [7.99, 7.988, 16.541], [1.998, 7.989, 17.96], [1.998, 1.998, 19.375], [7.99, 1.998, 20.791], [7.99, 7.99, 22.206], [1.998, 7.99, 23.622], [1.998, 1.998, 25.038], [7.99, 1.998, 26.454], [7.991, 7.991, 27.871], [1.998, 7.99, 29.286], [1.997, 1.997, 30.701], [7.99, 1.997, 32.122], [7.99, 3.998, 16.539], [1.998, 3.996, 17.959], [1.998, 5.993, 19.376], [7.99, 5.993, 20.791], [7.99, 3.995, 22.207], [1.998, 3.995, 23.622], [1.997, 5.993, 25.038], [7.99, 5.993, 26.455], [7.991, 3.995, 27.871], [1.998, 3.996, 29.287], [1.998, 5.993, 30.703], [7.99, 5.994, 32.122], [3.995, 7.99, 16.538], [5.992, 7.989, 17.96], [5.993, 1.998, 19.375], [3.995, 1.998, 20.791], [3.995, 7.99, 22.207], [5.993, 7.99, 23.622], [5.993, 1.998, 25.038], [3.995, 1.998, 26.454], [3.995, 7.99, 27.871], [5.993, 7.99, 29.286], [5.993, 1.997, 30.7], [3.996, 1.997, 32.122], [3.995, 3.996, 16.536], [5.992, 3.996, 17.959], [5.992, 5.993, 19.376], [3.995, 5.993, 20.792], [3.995, 3.995, 22.207], [5.993, 3.995, 23.622], [5.993, 5.993, 25.038], [3.995, 5.993, 26.455], [3.995, 3.995, 27.871], [5.993, 3.996, 29.286], [5.992, 5.993, 30.701], [3.996, 5.994, 32.121]]}, "run_times": ["r²SCAN+rVV10 relaxation of a strained layer in VASP, 2 runs (4 to 32 atoms): 76 to 729 s each on 16 vCPUs (Intel Xeon).", "r²SCAN and HSE06 levels of a strained layer in VASP, 2 runs (4 to 32 atoms): 237 to 358 s each on 16 vCPUs (Intel Xeon).", "r²SCAN levels of a strained layer, without and with spin–orbit coupling, in VASP, 2 runs (4 to 32 atoms): 44 to 294 s each on 16 vCPUs (AMD EPYC).", "r²SCAN relaxation of the superlattice in VASP (96 atoms): 657 s on 60 vCPUs (AMD EPYC)."]}